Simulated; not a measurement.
{"property": "how strain changes a hop's barrier", "host": "rock-salt MgO", "formula": "MgO", "defect": "In on a site of Mg paired with a vacancy of Mg", "symbol": "In_Mg–v_Mg", "method": "Plane-wave PAW DFT, in a supercell of 160 sites with one k-point away from Γ, Gaussian smearing of 0.01 eV and no symmetry, at 0 K and without vibrations, dispersion or spin–orbit coupling. The starts are the lowest form and the highest saddle of the lowest path for long-range travel that a search with elastic bands had found in r²SCAN, without strain and with an older build. That path keeps the vacancy within 4.3 Å of the guest. r²SCAN relaxed the atoms to 0.005 eV/Å without strain, and to 0.01 at each strain of the series. The saddle, to twice those forces, came from a minimum-mode search that tested its curvature and order once but not its ends, and was mostly followed by relaxations across that mode and our own Newton steps along it. HSE06 and PBEsol each moved the atoms again, without strain. Each method has its own lattice and elastic constants, and its cutoff's middle is 570 eV in r²SCAN, 510 eV in HSE06 and 510 eV in PBEsol. Each relaxed cell was searched for lower electronic states. A strained one starts from the unstrained structure and magnetic order, so another form may come lower under strain. Dipoles come from the stress less the perfect supercell's, averaged over the defect's own symmetry. Charged formation energies have Kumagai and Oba's correction, with r²SCAN's static permittivity and its slope in the strain. Their dipoles take the band edge's own slope, in place of the program's estimated offset. A barrier is a plain difference of energies.", "known_error": "This kind missed its check against measurements. The main methods missed five measured migration volumes, all small, by 93% of their mean size on average. Only one was in a host with a gap, germanium, where r²SCAN has the right sign but over twice the size. No saddle's anisotropy was checked. A migration volume can depend on the supercell's size, mostly in oxides and Ge. In r²SCAN a larger supercell changed 13 of 77 migration volumes by over 10% and 0.5 Å³, with a median of 19% among those. Ten of them were among the 32 in oxides, and two among the five in Ge.", "definitions": "Strain and stress are positive in tension. The conventional cell's a lies along x and its b in the plane of x and y, and tensors are listed as xx, yy, zz, yz, xz and xy. The elastic dipole is minus the formation energy's slope in the strain, with the atoms' chemical potentials fixed. The relaxation volume is that energy's slope in the pressure, where 1 Å³ is 6.24 meV/GPa. It's the crystal's change of volume at a fixed number of sites. An atom's listed neighbours are only its nearest, and may leave out bonds that are over about a tenth longer. So these volumes and the series leave out the new site that a vacancy's atom may take elsewhere, which its formation volume and enthalpy would include. A charged defect's values depend on where its electrons go, and have the Fermi level tied to the valence band's top unless they name the conduction band. Where a strain splits either edge, dipoles and slopes take its mean. The barrier is the saddle's energy over the lowest form's, which needn't lie beside it, and leaves out the defect's formation. The migration dipole is the saddle's less the mean over the lowest form's orientations, and a positive migration volume means that pressure raises the barrier. Under biaxial strain the crystal is a film on the named plane with a free face, and under uniaxial stress a bar along the named direction with free sides, both by linear elasticity. Slopes are for the printed orientation under each equivalent plane or direction. The series takes at each sign the one that lowers the energy most, as if the defect could turn, and does so for the form and the saddle separately, so it gives the easiest copy of this hop, which needn't be enough for long-range travel. The barrier's slopes hold only while a strain splits the lowest form's orientations by less than kT.", "notes": ["Another saddle on the path lay within 0.15 eV of this one, and could become the highest under strain.", "This charge needn't be the stable one at a given Fermi level."], "host_crystal": {"space_group": "Fm-3m", "a_b_c_Å": {"r²SCAN": [4.204, 4.204, 4.204], "HSE06": [4.202, 4.202, 4.202], "PBEsol": [4.215, 4.215, 4.215]}, "volume_per_atom_Å3": {"r²SCAN": 9.29, "HSE06": 9.27, "PBEsol": 9.36}, "bulk_modulus_GPa": {"r²SCAN": 167, "HSE06": 167, "PBEsol": 157}, "elastic_constants_in_r²SCAN_GPa": {"C11": 310, "C12": 95, "C44": 157}, "band_gap_eV": {"r²SCAN": 5.69, "HSE06": 6.55, "PBEsol": 4.62}, "gap_under_pressure_meV_per_GPa": {"r²SCAN": 61.2, "HSE06": 64.5, "PBEsol": 61.0}}, "lowest_form": {"charge": -1, "net_spin_μB": 0, "structure_in_r²SCAN": {"point_group_within_0.1_Å": "mm2", "in_words": "One In has 6 O at 2.09 to 2.21 Å and 4 Mg at 2.95 Å, and lies on a site of Mg, which in the perfect crystal has 6 neighbours at a mean 2.10 Å. A site of Mg, which in the perfect crystal has 6 neighbours at a mean 2.10 Å, is empty, with 6 O at 2.24 to 2.26 Å from its middle.", "nearest_atoms_Å": ["In -1.01 -1.01 0.00", "O -1.24 1.07 0.00", "O 1.07 -1.24 0.00", "O -1.09 -1.09 -2.15", "O -1.09 -1.09 2.15", "O -3.22 -1.10 0.00", "O -1.10 -3.22 0.00", "O 1.01 3.25 0.00", "O 1.00 1.00 2.24", "O 1.00 1.00 -2.24", "O 3.25 1.01 0.00", "Mg -1.03 1.06 2.10", "Mg -1.03 1.06 -2.10", "Mg 1.06 -1.03 2.10", "Mg 1.06 -1.03 -2.10"]}, "Bader_charges_and_volumes_in_r²SCAN": "In +1.89 e and 10.8 Å³; the perfect host's Mg +1.74 e and 4.4 Å³; the perfect host's O -1.74 e and 14.1 Å³", "elastic_dipole_eV": {"r²SCAN": [8.4, 8.4, 9.3, 0.0, 0.0, -1.0], "HSE06": [8.5, 8.5, 9.5, 0.0, 0.0, -1.0], "PBEsol": [7.6, 7.6, 8.6, 0.0, 0.0, -0.9]}, "relaxation_volume_Å3": {"r²SCAN": 8.3, "HSE06": 8.5, "PBEsol": 8.1}, "relaxation_volume_with_the_Fermi_level_at_the_conduction_band_Å3": {"r²SCAN": -1.5, "HSE06": -1.8, "PBEsol": -1.7}}, "saddle": {"charge": -1, "net_spin_μB": 0, "structure_in_r²SCAN": {"point_group_within_0.1_Å": "mmm", "in_words": "One In lies between the sites, with 2 O at 1.91 Å and 4 Mg at 2.72 Å. A site of Mg, which in the perfect crystal has 6 neighbours at a mean 2.10 Å, is empty, with 4 O at 2.08 to 2.23 Å and 2 O at 2.42 Å from its middle. A second has the same distances. The host's other largest moves are O by 0.42 Å and O by 0.42 Å.", "nearest_atoms_Å": ["In 0.00 0.00 0.00", "O -1.35 1.35 0.00", "O 1.35 -1.35 0.00", "O 0.98 0.98 2.08", "O -0.98 -0.98 -2.08", "O 0.98 0.98 -2.08", "O -0.98 -0.98 2.08", "O -3.28 -1.02 0.00", "O 3.28 1.02 0.00", "O 1.02 3.29 0.00", "O -1.02 -3.29 0.00", "Mg -1.13 1.13 2.20", "Mg -1.12 1.13 -2.20", "Mg 1.12 -1.13 2.20", "Mg 1.13 -1.13 -2.20"]}, "Bader_charges_and_volumes_in_r²SCAN": "In +1.81 e and 12.7 Å³", "elastic_dipole_eV": {"r²SCAN": [13.8, 13.8, 6.8, 0.0, 0.0, -10.8], "HSE06": [14.0, 14.0, 7.1, 0.0, 0.0, -10.7], "PBEsol": [12.8, 12.8, 6.3, 0.0, 0.0, -9.8]}, "relaxation_volume_Å3": {"r²SCAN": 11.0, "HSE06": 11.2, "PBEsol": 10.8}, "relaxation_volume_with_the_Fermi_level_at_the_conduction_band_Å3": {"r²SCAN": 1.2, "HSE06": 0.9, "PBEsol": 1.1}}, "hop": {"largest_moves_between_its_ends": "In by (1.9, 1.9, 0.0) Å", "barrier_eV": {"r²SCAN": 2.33, "HSE06": 2.32, "PBEsol": 2.17}, "migration_dipole_eV": {"r²SCAN": [5.2, 5.2, -1.9, 0.0, 0.0, -10.8], "HSE06": [5.1, 5.1, -1.7, 0.0, 0.0, -10.7], "PBEsol": [4.9, 4.9, -1.6, 0.0, 0.0, -9.8]}, "migration_volume_Å3": {"r²SCAN": 2.7, "HSE06": 2.8, "PBEsol": 2.8}, "slopes_of_the_barrier": {"meV_per_%_of_biaxial_strain": {"(0 0 1)": {"r²SCAN": -115, "HSE06": -114, "PBEsol": -108}, "(0 1 0), (1 0 0)": {"r²SCAN": -1, "HSE06": -2, "PBEsol": -3}}, "meV_per_%_of_strain_under_uniaxial_stress": {"[1 1 0]": {"r²SCAN": 59, "HSE06": 57, "PBEsol": 53}, "[1 -1 0]": {"r²SCAN": -168, "HSE06": -166, "PBEsol": -154}, "[1 0 -1], [0 1 1], [1 0 1], [0 1 -1]": {"r²SCAN": -1, "HSE06": -1, "PBEsol": -1}}}, "classical_rates_with_an_assumed_prefactor_of_1e13_per_s": {"at_400_°C": {"log10_of_hops_per_s": {"r²SCAN": -4.4, "HSE06": -4.4, "PBEsol": -3.3}, "factor_at_1_GPa_of_pressure": {"r²SCAN": 0.75, "HSE06": 0.74, "PBEsol": 0.74}, "range_of_the_methods_in_decades": 1.2}}}, "agreement_of_the_methods": "Each of the defect's volumes and slopes has 3 methods. Of the 8 that aren't close to zero, they agree on every sign, and their range is a median 7% of the largest size.", "series_in_r²SCAN": {"hydrostatic_pressure": {"volume_change_%": [-1.5, 0.0, 1.5], "pressure_GPa": [2.58, 0.0, -2.42], "lowest_form": {"mean_distance_from_In_to_its_6_nearest_O_Å": [2.144, 2.152, 2.16], "mean_distance_from_an_empty_site_of_Mg_to_its_neighbours_Å": [2.23, 2.245, 2.261]}, "saddle": {"mean_distance_from_In_to_its_2_nearest_O_Å": [1.9, 1.905, 1.91], "mean_distance_from_an_empty_site_of_Mg_to_its_neighbours_Å": [2.23, 2.243, 2.256]}, "barrier_eV": [2.369, 2.327, 2.285]}, "biaxial_strain_on_(0 0 1)_unless_another_is_named": {"strain_%": [-2.0, -1.0, 0.0, 1.0, 2.0], "stress_GPa": [-7.88, -3.7, 0.0, 3.26, 6.12], "volume_change_per_unit_strain": 1.39, "lowest_form": {"plane": ["(0 0 1)", "(0 0 1)", null, "(0 1 0)", "(0 1 0)"], "mean_distance_from_In_to_its_6_nearest_O_Å": [2.137, 2.145, 2.152, 2.16, 2.168], "mean_distance_from_an_empty_site_of_Mg_to_its_neighbours_Å": [2.218, 2.232, 2.245, 2.26, 2.275]}, "saddle": {"plane": ["(0 1 0)", "(0 1 0)", null, "(0 0 1)", "(0 0 1)"], "mean_distance_from_In_to_its_2_nearest_O_Å": [1.905, 1.905, 1.905, 1.919, 1.932], "mean_distance_from_an_empty_site_of_Mg_to_its_neighbours_Å": [2.218, 2.23, 2.243, 2.254, 2.265]}, "barrier_eV": [2.304, 2.327, 2.327, 2.219, 2.113]}, "uniaxial_stress_along_[1 1 0]_unless_another_is_named": {"strain_%": [-1.0, 0.0, 1.0], "stress_GPa": [-3.4, 0.0, 3.19], "volume_change_per_unit_strain": 0.66, "lowest_form": {"direction": ["[1 1 0]", null, "[1 -1 0]"], "mean_distance_from_In_to_its_6_nearest_O_Å": [2.15, 2.152, 2.157], "mean_distance_from_an_empty_site_of_Mg_to_its_neighbours_Å": [2.239, 2.245, 2.252]}, "saddle": {"direction": ["[1 1 0]", null, "[1 -1 0]"], "mean_distance_from_In_to_its_2_nearest_O_Å": [1.902, 1.905, 1.914], "mean_distance_from_an_empty_site_of_Mg_to_its_neighbours_Å": [2.236, 2.243, 2.247]}, "barrier_eV": [2.283, 2.327, 2.166]}}, "run_times": ["r²SCAN relaxation and search for lower states of the perfect supercell, in the DFT code (160 atoms): 104 s on 8 vCPUs (AMD EPYC).", "r²SCAN relaxation and search for lower states, in the DFT code (159 atoms): 341 s on 8 vCPUs (Intel Xeon).", "r²SCAN relaxations and searches for lower states under strain of the perfect supercell, in the DFT code, 5 runs (160 atoms): 143 to 324 s each on 8 vCPUs (AMD EPYC).", "r²SCAN relaxations and searches for lower states under strain, in the DFT code (159 atoms): 835 s on 8 vCPUs (AMD EPYC).", "r²SCAN saddle search and search for lower states, in the DFT code (159 atoms): 820 s on 8 vCPUs (Intel Xeon).", "r²SCAN saddle searches and searches for lower states under strain, in the DFT code (159 atoms): 2,520 s on 8 vCPUs (Intel Xeon).", "HSE06 relaxation and search for lower states of the perfect supercell, in the DFT code (160 atoms): 27 s on one H100.", "HSE06 relaxation and search for lower states, in the DFT code (159 atoms): 25 s on one H100.", "HSE06 saddle search and search for lower states, in the DFT code (159 atoms): 25 s on one H100.", "PBEsol relaxation and search for lower states of the perfect supercell, in the DFT code (160 atoms): 60 s on 8 vCPUs (AMD EPYC).", "PBEsol relaxation and search for lower states, in the DFT code (159 atoms): 413 s on 8 vCPUs (Intel Xeon).", "PBEsol saddle search and search for lower states, in the DFT code (159 atoms): 281 s on 8 vCPUs (Intel Xeon)."]}